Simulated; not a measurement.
{"formula": "Ti3GeC2", "space_group": "P6_3/mmc", "property": "the elastic constants, and the bulk, shear and Young's moduli, in a hybrid", "method": {"name": "small strains in a hybrid, starting from the crystal as relaxed in PBE0", "program": "dft", "run_in": "PBE0", "as_run": ["The DFT code strained the relaxed crystal in PBE0. Its stresses are corrected for a coarse k-mesh by runs of r²SCAN. r²SCAN has next to no gap there, so that correction is rough. With unscreened exchange a metal's shear constants may be further off."], "in_general": "The crystal is strained slightly along each independent direction, in the hybrid that relaxed it and its own magnetic order. Each cell's atoms are relaxed on a coarse k-mesh, and r²SCAN's change of stress on a fine one corrects for that, except in a magnetic or correlated insulator, or where a strain nearly closes r²SCAN's gap. The moduli are Hill's means at 0 K. The DFT code relaxes the crystal and each strained cell's atoms, and gives the stresses. Our own scripts combine them and fit the constants.", "caveats": ["Those differ slightly, which adds to the error of any difference between the runs, and can by itself fail a check."]}, "caution": "Some of these results are doubtful; see the notes after them.", "structure": {"cell": {"a": 3.068, "c": 17.765}, "sites": [["Ti", "2a", 0, 0, 0], ["Ti", "4f", "1/3", "2/3", 0.1324], ["Ge", "2b", 0, 0, 0.25], ["C", "4f", "1/3", "2/3", 0.5717]], "relaxed_in": "PBE0", "starting_structure": "a calculated one from the Materials Project"}, "values": {"bulk_modulus_in_GPa": 195, "shear_modulus_in_GPa": 141, "Young's_modulus_in_GPa": 342}, "notes_on_the_results": {"notes": ["The DFT code strained the relaxed crystal in PBE0. Its stresses are corrected for a coarse k-mesh by runs of r²SCAN. r²SCAN has next to no gap there, so that correction is rough. With unscreened exchange a metal's shear constants may be further off.", "Elastic constants in GPa (atoms relaxed under strains of about 2%, x along a and y in the plane of a and b): C₁₁ = 384, C₁₂ = 119, C₁₃ = 96.9, C₃₃ = 367, C₄₄ = 151.", "A polycrystal, by Hill's mean: bulk modulus 195 GPa, shear modulus 141 GPa, Young's modulus 342 GPa, Poisson's ratio 0.21.", "With 162 k-points on the coarse mesh in place of 128, the bulk and shear moduli are 195 and 151 GPa, and single strains' stiffnesses move by up to 15%.", "Held at the hybrid's lattice and not its own, and with its atoms relaxed, r²SCAN gives a bulk modulus of 202 GPa and a shear modulus of 144 GPa."], "on_the_method": {"caveats": ["With 162 k-points on the coarse mesh in place of 128, the bulk and shear moduli are 195 and 151 GPa, and single strains' stiffnesses move by up to 15%."]}}, "run_times": {"this_calculation": ["r²SCAN relaxation in a fixed cell for the elastic constants, 5 runs (12 atoms, 1,444 k-points): from 21 s (5 steps) to 3.1 min (6 steps) on 16 vCPUs, summing to 5.8 min.", "PBE0 relaxation in a fixed cell for the elastic constants, 4 runs (12 atoms, 128 k-points): from 93 s (4 steps) to 6.9 min (5 steps) on 16 vCPUs, summing to 17 min.", "r²SCAN single point for the elastic constants, 8 runs (12 atoms): from 7 s (128 k-points) to 13 s (162 k-points) on 4 vCPUs (Intel Xeon), summing to 79 s.", "r²SCAN single point for the elastic constants, 2 runs (12 atoms, 1,444 k-points): 25 to 26 s each on 4 vCPUs (Intel Xeon).", "r²SCAN single point for the elastic constants, 2 runs (12 atoms, 1,444 k-points): 13 to 17 s each on 16 vCPUs (AMD EPYC).", "PBE0 single point for the elastic constants, 4 runs (12 atoms, 162 k-points): 44 s to 2.4 min each on 16 vCPUs, summing to 5.3 min.", "Together these used 7.8 vCPU-hours."]}}